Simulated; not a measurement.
{"formula": "ZnO", "space_group": "P6_3mc", "property": "an insulator's quasiparticle gap, with spin–orbit coupling", "method": {"name": "G₀W₀ with spin–orbit coupling, starting from the crystal as relaxed in r²SCAN", "program": "dft", "run_in": "G₀W₀ with spin–orbit coupling", "as_run": ["G₀W₀ from r²SCAN, by the DFT code, on the structure that r²SCAN relaxed in the DFT code, with the screening's full dependence on frequency and without phonons. Each band edge is then moved as spin–orbit coupling moves it in r²SCAN. G₀W₀'s gap includes the effect of the self-energy's off-diagonal terms."], "by_quantity": ["band gap, least direct gap: G₀W₀ from r²SCAN, plus r²SCAN's shift by spin–orbit coupling"], "in_general": "One step of many-body perturbation theory corrects the band edges, usually r²SCAN's. With elements beyond Ni, each then moves as spin–orbit coupling moves it in r²SCAN. Excitons and phonons are left out. On 23 heavy-atom crystals it missed measured gaps by 0.2 eV on average and 0.9 at worst, mostly too wide. Beyond those, CsF's was 0.8 too narrow. Those tests extrapolated the basis, where this calculation takes the DFT code's correction for it, and their errors needn't hold where compact d or f levels form a band edge. None of these tests had the self-energy's off-diagonal terms. The DFT code calculates the quasiparticle levels, and r²SCAN's with and without the coupling. Our own scripts extrapolate the first in k-points, apply the DFT code's correction for the incomplete basis and the effect of its off-diagonal terms, interpolate them onto the crystal's denser bands, and add the coupling's effect.", "caveats": ["No parameter was fitted to measurement, but r²SCAN is G₀W₀'s usual start here because it came nearest to measured gaps in tests, which may have included this crystal."]}, "caution": "Some of these results are doubtful; see the notes after them.", "values": {"band_gap_by_G₀W₀_plus_r²SCAN's_shift_by_spin–orbit_coupling_in_eV": 3.12, "least_direct_gap_by_G₀W₀_plus_r²SCAN's_shift_by_spin–orbit_coupling_in_eV": 3.12, "excess_of_the_least_direct_gap_over_the_band_gap_by_G₀W₀_plus_r²SCAN's_shift_by_spin–orbit_coupling_in_eV": 0}, "structure": {"cell": {"a": 3.236, "c": 5.21}, "sites": [["Zn", "2b", "1/3", "2/3", 0], ["O", "2b", "1/3", "2/3", 0.3798]], "relaxed_in": "r²SCAN", "starting_structure": "a measured one from the Crystallography Open Database"}, "notes_on_the_results": {"notes": ["G₀W₀ from r²SCAN, by the DFT code, on the structure that r²SCAN relaxed in the DFT code, with the screening's full dependence on frequency and without phonons. Each band edge is then moved as spin–orbit coupling moves it in r²SCAN. G₀W₀'s gap includes the effect of the self-energy's off-diagonal terms.", "Band gap in G₀W₀, with spin–orbit coupling: 3.12 eV, direct, at Γ. Without the coupling the band gap is 3.14 eV. The steps and the error that follow are of that gap.", "In r²SCAN, G₀W₀'s two edge states lie 1.24 eV apart. With bare exact exchange in place of r²SCAN's exchange and correlation they would lie 11.1 eV apart, so screening and the bands' mixing together take back 8.0 eV. The quasiparticles' weights Z are 0.75 at the top and 0.82 at the bottom.", "Convergence: 384 k-points, with the screening and the empty bands cut off at 100 eV, give an unconverged 2.55 eV between the two states that form the edges once the basis is corrected, but before the bands mix. Extrapolating the mesh, from 196 and 384 points, changes that by +0.04 eV. The DFT code's own correction for the incomplete basis, taken from two further runs on that finer mesh, one without it and one with it and with the program's own choice of bands and screening cutoff, changes it by +0.67 eV. The self-energy's off-diagonal terms, which let the bands mix, are from one more run on that mesh, and change the gap by −0.12 eV. The numerical error is about ±0.27 eV, mostly from the basis. That error's share from the basis isn't measured for this crystal, but is taken as 40% of the correction, and at least 0.25 eV. That of the mixing isn't estimated, and is left out.", "G₀W₀ more than doubles r²SCAN's gap, so it depends more than usual on that start. In our tests on 14 such crystals (with an extrapolated basis), a start from HSE06 gave 0.1 to 1.3 eV more, with a median of 0.45. Where r²SCAN mixes Zn's filled 3d levels into the valence top, the off-diagonal terms can undo part of that and raise the top, though no second code has checked by how much. The weights Z, the gaps between the same states and any remark on the bands' order are for the states before they mix. The compact d levels of Zn converge very slowly with the basis in GW, so where they form a band edge, the gap rests on the DFT code's correction for that basis, and may be off by a few tenths of an eV. But its accuracy isn't established for Zn, where the error may be larger.", "The self-energy's off-diagonal terms, which G₀W₀ usually leaves out, are included here. They change its band gap by −0.12 eV, and that figure may be off by an amount that isn't measured for this crystal."], "on_the_method": {"caveats": ["Where r²SCAN mixes Zn's filled 3d levels into the valence top, the off-diagonal terms can undo part of that and raise the top, though no second code has checked by how much. The weights Z, the gaps between the same states and any remark on the bands' order are for the states before they mix. The compact d levels of Zn converge very slowly with the basis in GW, so where they form a band edge, the gap rests on the DFT code's correction for that basis, and may be off by a few tenths of an eV. But its accuracy isn't established for Zn, where the error may be larger.", "The self-energy's off-diagonal terms, which G₀W₀ usually leaves out, are included here. They change its band gap by −0.12 eV, and that figure may be off by an amount that isn't measured for this crystal.", "The numerical error is about ±0.27 eV, mostly from the basis. That error's share from the basis isn't measured for this crystal, but is taken as 40% of the correction, and at least 0.25 eV. That of the mixing isn't estimated, and is left out.", "G₀W₀ more than doubles r²SCAN's gap, so it depends more than usual on that start. In our tests on 14 such crystals (with an extrapolated basis), a start from HSE06 gave 0.1 to 1.3 eV more, with a median of 0.45."], "uncertainty_of_the_calculation": {"band gap": "0.27 eV"}}}, "run_times": {"this_calculation": ["G₀W₀@r²SCAN quasiparticle energies with their ground state, 2 runs (4 atoms, 125 bands, 100 eV screening cutoff): 2.9 min (196 k-points) and 10 min (384 k-points) on 4 vCPUs (Intel Xeon).", "G₀W₀@r²SCAN quasiparticle energies without the basis correction, with their ground state (4 atoms, 384 k-points, 125 bands, 100 eV screening cutoff): 41 s on 4 vCPUs (Intel Xeon).", "G₀W₀@r²SCAN quasiparticle energies with the basis correction, with their ground state (4 atoms, 384 k-points, 93 bands, 100 eV screening cutoff): 47 s on 4 vCPUs (Intel Xeon).", "G₀W₀@r²SCAN quasiparticle energies with the basis correction and off-diagonal terms, with their ground state (4 atoms, 384 k-points, 93 bands, 100 eV screening cutoff): 2.3 min on 4 vCPUs (Intel Xeon).", "r²SCAN single point with band energies (4 atoms, 245 k-points, bands at 61 k-points): 5 s on 4 vCPUs (Intel Xeon).", "r²SCAN+SOC single point with band energies (4 atoms, 245 k-points, with a search for the band edges over many further k-points): 12 s on 4 vCPUs (Intel Xeon).", "Together these used 68 vCPU-minutes."]}}